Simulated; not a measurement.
{"formula": "Sr2Cu6P3", "space_group": "P-62m", "property": "orbital make-up of the electronic states", "method": {"name": "r²SCAN, with Löwdin's projections of the states", "program": "our DFT code", "known_error": "In our tests on 61 crystals, our DFT code and VASP agreed within 0.05 eV on a centre and 1 point on a share nine times in ten, but another choice of orbitals often changes a share by 10 to 60% of itself, and typically moves a centre by 0.1 eV, or by 0.3 for an early metal's d and 0.7 for a metal's p."}, "notes": ["Our DFT code projects the states on free atoms' orbitals, made orthogonal by Löwdin's method, and our own script averages over energy, so counts and shares are approximate.", "A shell's centre is the mean energy of the middle 80% of its filled states, over all its element's atoms, and its marks are the means around their 10% and 90% points. Its count includes its share of the bonds, so a formally empty shell has one too.", "Energies are from the Fermi level, and states are counted down to −12 eV, or −17 for P 3p. A shell may have gaps between its marks, so its centre is a mean and needn't be a level. Weight in a distant band can pull a mark far out, and the centre too.", "Densities of states are of both spins, and are converged to about 5%, except beside narrow peaks and in dips. Those at the Fermi level are averaged over about 0.1 eV, so beside a steep edge they take in its tail.", "The rest of the states lies in shells that aren't named, such as most elements' outer s, or in no orbital, as between the atoms. Most metals' empty p shells aren't projected on, so their neighbours' counts and shares take in part of that weight.", "The empty d shell of Sr is projected on for the shares, and not for the counts.", "The d shell of Sr is wide enough to take in part of the neighbours' states, so its weight at the Fermi level can be too high."], "structure": {"cell": {"a": 7.444, "c": 4.051}, "sites": [["Sr", "2c", "1/3", "2/3", 0], ["Cu", "3f", 0.1954, 0, 0], ["Cu", "3g", 0.7677, 0, 0.5], ["P", "3g", 0.3482, 0, 0.5]], "relaxed_in": "r²SCAN", "starting_structure": "a calculated one from the Alexandria database"}, "values": {"filled_shells": {"Cu 3d": {"electrons_per_atom": 9.8, "centre_eV": -3.04, "lower_mark_eV": -4.4, "upper_mark_eV": -1.8}, "P 3p": {"electrons_per_atom": 4.5, "centre_eV": -3.39, "lower_mark_eV": -5.6, "upper_mark_eV": -0.8}}, "states_at_the_fermi_level_per_eV_per_atom": 0.19, "mean_states_per_eV_per_atom_in_ranges_from_the_fermi_level": {"−1.5 to 0 eV": 0.49, "−0.3 to 0 eV": 0.32, "0 to 0.3 eV": 0.13, "0 to 1.5 eV": 0.25}, "shares_at_the_fermi_level_percent": {"P 3p": 27, "Cu 3d": 23, "Sr 4d": 19, "the rest": 31}, "states_at_the_fermi_level_per_eV_per_atom_of_its_element": {"Sr 4d": 0.2, "Cu 3d": 0.08, "P 3p": 0.19}}, "ground_state": {"method": "r²SCAN", "program": "our DFT code", "energy_above_hull_meV_per_atom": 52, "magnetic_order": "none"}, "notes_on_the_results": {"notes": ["Within 1.5 eV of the Fermi level the density of states, per eV and atom and averaged over about 0.1 eV, is highest (0.80) at −1.40 eV. Within 1.5 eV of the Fermi level it is lowest (0.13) at +0.15 eV."]}, "run_times": {"this_property": ["Our DFT code, r²SCAN single point with density of states, 2 runs (11 atoms, 324 k-points, 1,600-point k-mesh for the density of states): 29 to 30 s each on 16 vCPUs (AMD EPYC).", "Of these, the runs added for the analysis of the shells (methods run: r²SCAN) used 8.0 vCPU-minutes.", "Of these, the runs added for the analysis of the Fermi level (methods run: r²SCAN) used 7.7 vCPU-minutes.", "A calculation may also rest on runs that weren't added for it."]}}